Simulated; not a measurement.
{"formula": "In2Ga3P3S3", "space_group": "Pmm2", "property": "effective masses", "method": {"name": "r²SCAN without spin–orbit coupling or phonons, as the bare bands' conductivity masses, averaged over each edge's carriers at 300 K", "program": "The DFT code and BoltzTraP2 26.3.1", "known_error": "In our tests against HSE06 with spin–orbit coupling, r²SCAN's mean masses were 8% off for the electrons of 12 semiconductors and 13% off for the holes of nine, which were mostly too light."}, "notes": ["A carrier's mass is the harmonic mean over directions.", "The distance to the next band is the least at one k-point, among the states within 0.1 eV of the edge.", "Values are capped at 50 mₑ. A heavier mass is only rough, and the interpolation's noise can make it far too light.", "Coordinates of k are in the reciprocal axes of the conventional cell.", "The remaining notes are on the crystal's structure and ground state.", "The gap in r²SCAN is typically 20 to 30% too narrow, by our tests."], "structure": {"cell": {"a": 3.898, "b": 11.933, "c": 5.485}, "sites": [["In", "2g", 0, 0.3367, 0], ["Ga", "1a", 0, 0, 0.0151], ["Ga", "2h", 0.5, 0.1587, 0.5104], ["P", "1c", 0.5, 0, 0.7684], ["P", "2g", 0, 0.1603, 0.2655], ["S", "1b", 0, 0.5, 0.2535], ["S", "2h", 0.5, 0.3288, 0.7096]], "relaxed_in": "r²SCAN", "starting_structure": "a calculated one, made by putting other elements into a structure from the Materials Project or the Crystallography Open Database and relaxing it with the learned potential PET-OMat"}, "values": {"electron_mass_mₑ": 0.19, "electron_masses_by_direction_mₑ": {"along b": 0.17, "along a": 0.19, "along c": 0.22}, "electron_density_of_states_mass_mₑ": 0.18, "effective_density_of_conduction_states_at_300_K_per_cm3": 2e+18, "conduction_bottom_at": "Γ", "distance_to_the_next_conduction_band_eV": 0.27, "hole_mass_mₑ": 1.3, "hole_masses_by_direction_mₑ": {"along a": 0.48, "along c": 4.0, "along b": "over 50"}, "hole_density_of_states_mass_mₑ": 2.7, "effective_density_of_valence_states_at_300_K_per_cm3": 1.1e+20, "valence_top_at": "zone-boundary point k = (0, 0.5, 0)", "distance_to_the_next_valence_band_eV": 0.47}, "ground_state": {"method": "r²SCAN", "program": "dft", "energy_above_hull_meV_per_atom": 32, "magnetic_order": "none"}, "notes_on_the_results": {"notes": ["The valence band comes within 0.02 eV of its top at Γ too.", "Holes, whose edge lies at the zone-boundary point k = (0, 0.5, 0): 0.48 mₑ along a, 4.00 along c and 570 along b, with a harmonic mean of 1.29. Their band comes within 0.02 eV of that edge at Γ, where the gap counts as direct. Their density-of-states mass, with all bands and valleys, is 2.71 mₑ. At the edge's own wavevector, the next band lies 0.51 eV lower. Among the states within 0.1 eV of the edge, that vertical distance falls to about 0.47 eV."]}, "run_times": {"this_property": ["r²SCAN single point with band energies (11 atoms, 40 k-points, bands at 50 k-points): 18 s on 4 vCPUs (AMD EPYC).", "r²SCAN single point with band energies, 5 runs (11 atoms, 40 k-points): from 10 s (bands at 149 k-points) to 19 s (bands at 320 k-points) on 16 vCPUs (AMD EPYC), summing to 71 s.", "BoltzTraP2, band interpolation and Boltzmann transport (11 atoms, 3 bands, 511 irreducible k-points): 14 s on 4 vCPUs (Intel Xeon).", "Together these used 21 vCPU-minutes."]}}